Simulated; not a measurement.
{"formula": "Sc2CoIr5B2", "space_group": "P4/mbm", "property": "relaxed structure and formation energy", "method": {"name": "r²SCAN", "program": "our DFT code", "known_error": "On magnetic metals in our tests, it missed measured formation enthalpies by 0.08 eV per atom and volumes by 2% on average. Its competing phases and elements may have used any of our builds. Put on one zero, their energies agreed within 0.13 meV per atom in nine of ten, but about one magnetic run in fifty ended in another state."}, "notes": ["A learned potential took the relaxation's first steps, and DFT finished it. No distortion of lower symmetry was looked for, except any that an order of spins or orbitals brings, so the crystal may be unstable against one.", "The values with spin–orbit coupling rest on a further run, with no atom moved and the spins started along c. All the others leave it out. In our tests on six compounds, our DFT code and VASP differed by 0.01 eV per atom on average in the coupling's effect on the formation energy.", "The hull is built from a list of measured and predicted phases of these elements, in the same method. Most of those were relaxed by a learned potential and then loosely by DFT, which in a few left the potential's cell as it was.", "In our tests the cohesive energies of 22 transition metals missed by 0.4 eV per atom on average, and a compound carries its elements' errors in proportion.", "The states at the Fermi level are averaged over about 0.1 eV.", "A label such as Ir1 counts that element's sites, in the structure's order.", "Our list of phases has no other structure of this formula, so none was compared.", "The relaxed crystal is itself among the listed phases, one from the Materials Project.", "r²SCAN puts the magnetic metals Cr, Fe and Co too low in energy beside many of their compounds, so one that has been made can seem unstable, most of all where that element is among its competing phases. In our tests, the formation energies of CoSb, Co₂P, Zr₂Co, HfCo₂, FeGe, FeSi and Cr₃Si lay about 0.1 to 0.2 eV per atom above measured ones, but those of Pt's alloys with Cr or Fe (CrPt₃, FePt, FePt₃ and Fe₃Pt) lay about as far below.", "r²SCAN can give a metal moments that are too large, or that the real one lacks, and can choose the wrong order."], "values": {"formation_energy_eV_per_atom": -0.75, "energy_above_hull_meV_per_atom": 17, "cohesive_energy_eV_per_atom": 6.83, "band_gap_eV": 0.0, "states_at_fermi_level_per_eV_per_atom": 0.26, "unenhanced_sommerfeld_coefficient_mJ_per_K2_per_mol_of_atoms": 0.61, "density_g_per_cm3": 14.24, "volume_Å3_per_atom": 13.2, "magnetic_order": "ferrimagnetic", "kind_of_order_is_decided_in_this_method": true, "net_moment_μB_per_formula_unit": 0.48, "formation_energy_with_spin_orbit_eV_per_atom": -0.734, "band_gap_with_spin_orbit_eV": 0.0, "states_at_fermi_level_with_spin_orbit_per_eV_per_atom": 0.4, "dimensions_of_bonding": 3, "is_polar": false, "nearest_neighbours_Å": {"Ir–B": 2.17, "Co–Ir": 2.61, "Sc–B": 2.62}, "neighbours": {"Sc": "3 B (1 at 2.62 and 2 at 2.88 Å), 10 Ir (2 at 2.78, 4 at 2.84 and 4 at 2.93 Å) and 2 Sc at 2.99 Å", "Co": "8 Ir at 2.61 Å and 2 Co at 2.99 Å", "Ir1": "4 B at 2.25 Å, 6 Ir (4 at 2.74 and 2 at 2.99 Å) and 4 Sc at 2.78 Å", "Ir2": "2 B at 2.17 Å (87° apart), 2 Co at 2.61 Å, 6 Ir at 2.74 to 3.02 Å and 4 Sc (2 at 2.84 and 2 at 2.93 Å)", "B": "6 Ir (4 at 2.17 and 2 at 2.25 Å) and 3 Sc (1 at 2.62 and 2 at 2.88 Å)"}, "shortest_distances_of_other_pairs_Å": {"Sc–Co": 3.46}, "lowest_mixture_of_other_formulas": [{"formula": "Sc2Ir5B3", "space_group": "P4/mbm", "share_of_atoms": 0.467, "formation_energy_eV_per_atom": -0.839, "structure_is_from": "our own calculations"}, {"formula": "Sc2Ir6B", "space_group": "Fm-3m", "share_of_atoms": 0.3, "formation_energy_eV_per_atom": -0.825, "structure_is_from": "OQMD"}, {"formula": "Sc3Ir5B2", "space_group": "P4/mbm", "share_of_atoms": 0.133, "formation_energy_eV_per_atom": -0.961, "structure_is_from": "the Materials Project"}, {"formula": "Co", "share_of_atoms": 0.1}], "energy_above_that_mixture_meV_per_atom": 17}, "measured": ["Measured: saturation moment per atom 0.12 μB (polycrystal, Faraday balance).", "Measured: saturation moment per atom 0.12 μB (approximate)."], "structure": {"cell": {"a": 9.39, "c": 2.994}, "sites": [["Sc", "4g", 0.1767, 0.6767, 0], ["Co", "2a", 0, 0, 0], ["Ir", "2c", 0, 0.5, 0.5], ["Ir", "8j", 0.0696, 0.2163, 0.5], ["B", "4g", 0.374, 0.874, 0]], "relaxed_in": "r²SCAN", "before_relaxation": {"source": "a calculated one from the Materials Project", "space_group": "P4/mbm", "cell": {"a": 9.369, "c": 3.053}, "sites": [["Sc", "4g", 0.1759, 0.6759, 0], ["Co", "2a", 0, 0, 0], ["Ir", "2c", 0, 0.5, 0.5], ["Ir", "8j", 0.071, 0.215, 0.5], ["B", "4g", 0.3741, 0.8741, 0]]}}, "notes_on_the_results": {"notes": ["The formation energy is relative to hcp Sc (ferromagnetic in r²SCAN, unlike the real metal; the moments lower that metal by about 40 meV per Sc atom), ferromagnetic fcc Co (lower in r²SCAN than its usual form), fcc Ir and α-rhombohedral B.", "It has no gap, as the valence and conduction bands overlap, by at least 0.55 eV.", "With spin–orbit coupling it has no gap, as the valence and conduction bands, of both spins together, overlap by at least 0.33 eV. Without it there is none, as they overlap by at least 0.42 eV. The two overlaps come from different k-points, so a change in them needn't all be the coupling's."]}, "run_times": {"relaxation_and_ground_state": ["The learned potential PET-OMat, first guess at the structure, which DFT may not use (20 atoms): 9 s on 4 vCPUs (AMD EPYC).", "Our DFT code, r²SCAN single point, 15 runs: from 13 s (20 atoms, 126 k-points, spin-polarised, light settings) to 11 min (80 atoms, 36 k-points, spin-polarised, light settings) on 4 vCPUs, summing to 34 min.", "Our DFT code, r²SCAN single point, 2 runs (40 atoms, spin-polarised): 4 s (160 k-points) and 5 s (96 k-points, light settings) on one H100 GPU.", "Our DFT code, r²SCAN relaxation, 3 runs (spin-polarised): from 58 s (20 atoms, 144 k-points, 6 steps) to 7.5 min (40 atoms, 72 k-points, 5 steps) on 4 vCPUs, summing to 11 min.", "Our DFT code, r²SCAN relaxation (40 atoms, 80 k-points, spin-polarised, 4 steps): 9 s on one H100 GPU.", "Our DFT code, r²SCAN single point with band energies (40 atoms, 160 k-points, bands at 54 k-points, spin-polarised): 5 s on one H100 GPU.", "Our DFT code, r²SCAN single point with band energies, 2 runs (40 atoms, 160 k-points, spin-polarised): 3.4 min (bands at 12 k-points) and 7.3 min (bands at 23 k-points) on 4 vCPUs (Intel Xeon).", "Our DFT code, r²SCAN single point with density of states (40 atoms, 45 k-points, 360-point k-mesh for the density of states, spin-polarised): 2.2 min on 4 vCPUs (AMD EPYC 9R45).", "Our DFT code, r²SCAN+SOC single point with density of states (40 atoms, 45 k-points, 360-point k-mesh for the density of states): 45 min on 16 vCPUs (AMD EPYC).", "Our DFT code, r²SCAN+SOC single point with band energies (40 atoms, 45 k-points, bands at 16 k-points): 11 min on 16 vCPUs (AMD EPYC 9R45).", "Together these used 19 vCPU-hours and 24 s of an H100."]}}